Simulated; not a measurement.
{"film": "amorphous In–Ga–Zn oxide (In:Ga:Zn = 2:1:1)", "defect": "an oxygen vacancy", "method": "Plane-wave PAW DFT in VASP 6.6.1, with the potentials In_d, Ga_d_GW, Zn, O and H, at 450 eV, in a periodic amorphous cell of about 72 metal atoms, made self-consistent at the one k-point (¼, ¼, ¼). Each run begins with a rough one in PBEsol, which in a charged cell gives a BRMIX warning, as it starts from neutral atoms. Every run is a single point at a structure that r²SCAN relaxed in our DFT code, in a cell that a learned potential had quenched. A defect's structure is a minimum from a search about one site. It needn't be the lowest there, nor its charge the stable one. The cell has one defect for about 100 O, and a uniform background cancels any charge. Its O are matched to the perfect film's by the least movement, which also names any vacant site, and a distance from the defect is from the nearest of that site and its H. r²SCAN and LAK are meta-GGAs, and HSE06 is a screened hybrid. A hyperfine coupling, as ESR or ENDOR sees it, is between the cell's one unpaired electron and a nucleus, with the atoms at rest, scalar relativity and no spin–orbit coupling. It has an isotropic (Fermi contact) part and a dipolar one, and its principal values include both. The core's polarisation is included for O, and left out for the metals. The nuclear g-factors are 5.586 for ¹H, −0.758 for ¹⁷O, 1.231 for ¹¹⁵In, 1.344 for ⁶⁹Ga and 0.350 for ⁶⁷Zn, from PySCF's table. An atom's spin is that within its own sphere, so the atoms' spins add up to less than one, and H's small sphere holds only about 37% of a neutral H atom's. The spread is the share of the atoms over which the spin lies, by the participation ratio of their spins' sizes. The pattern's standard deviation is that in field of all the ESR lines together, resolved splittings included, from the couplings of all the cell's In, Ga and H, taken as those isotopes, over all directions, at a g of 2 and in a much greater field. It isn't one line's width, and where one nucleus gives most of it, ESR may see separate lines. In, Ga and Zn count as bonded to O within 2.65, 2.35 and 2.5 Å, and to H within 2.45, 2.2 and 2.25, and H to O within 1.3.", "film's_making": "The film is modelled by 8 cubic, periodic and stoichiometric cells of 171 atoms, with no surface and no hydrogen of their own. A learned potential cooled each from a melt, at 10 K/ps from 1,900 to 700 K, at no pressure. r²SCAN relaxed the cells to zero pressure, though a cube keeps a shear stress of about 1 GPa, and aged them: it put a vacancy (neutral, and +2) or a proton at each O, or a hydride beside each metal atom, relaxed, undid that and relaxed again, and kept any form that was over 0.04 eV lower with no O–O or metal–metal bond. A wider search can still find lower ones. A sputtered or ALD film isn't made so, and its structure may differ.", "known_errors": "Such a form is almost never the stable one, and many sites have none. Of about 2,100, 99% lay over the mean of the two neighbouring charges in HSE06, and a neutral H atom by 1.7 to 3.2 eV. In eight small radicals in r²SCAN, each element's largest principal values were on average within 3% of those of PySCF with all electrons. In another, whose spin lies in a p orbital of O, r²SCAN's isotropic part there was 50% too large, and HSE06's 4%. At a Zn with spin in its d shell, the core's term that is left out can exceed the isotropic coupling. In six defects' cells in r²SCAN, four k-points moved the largest isotropic coupling by at most 3%, though in three the gap closed, so a larger cell, which wasn't tried, might not hold the electron so. LAK's and HSE06's values are at r²SCAN's structure, and would differ at their own. No second code has repeated a film.", "lab_check": "Against the largest principal values at ten nuclei, of interstitial Zn in ZnSe, H in CaF₂, muonium in MgO and the radicals ZnH, GaO and InO, HSE06's median miss was 5%, with eight within 30%, which passes our bars of 15% and three quarters. r²SCAN's was 5%, and LAK's 6%. But the only Ga and In among them, in GaO and InO, were 46 and 68% too small in HSE06, 30 and 44% in r²SCAN, and 10 and 12% in LAK. We found no measured coupling of a vacancy, or in a film.", "series": "Hyperfine couplings: oxygen vacancies in amorphous In–Ga–Zn oxide (In:Ga:Zn = 2:1:1)", "cell": {"name": "cell 3, site 80", "atoms_with_no_defect": "In36 Ga18 Zn18 O99", "side_Å": 13.0, "film's_density_g/cm³": 6.1}, "charge": "+1", "metals_about_the_vacant_site_in_the_perfect_film": "In2Ga", "atoms_within_4_Å_of_the_defect_or_described_below,_by_their_numbers_in_this_cell,_xyz_in_Å": "the vacant site: 0.00 0.00 0.00; Ga 52: 1.62 -0.78 -0.43; In 24: 0.50 0.40 2.04; In 35: -1.46 -1.22 -1.48; O 133: 0.76 -1.32 -1.94; O 90: 2.54 0.73 -0.74; O 94: 0.18 1.48 -2.31; In 6: 1.29 2.42 -0.74; O 123: -1.04 -2.65 0.12; O 105: -0.28 -1.50 2.58; O 99: 0.95 2.51 1.42; O 113: 2.25 -2.13 0.56; O 77: -2.45 0.58 -1.99; Ga 48: -1.49 2.14 -2.23; O 103: -1.08 3.33 -0.80; O 157: -0.88 1.37 3.23; In 22: 0.84 -3.10 1.83; O 166: -3.20 1.58 1.20; O 100: 2.25 0.01 3.09; In 13: 2.66 3.96 1.91", "electrons": "one more than O²⁻, OH⁻, H⁻ and H₂ need", "spin's_spread": {"r²SCAN": 0.061, "LAK": 0.056, "HSE06": 0.05}, "atom_with_the_most_spin_in_its_sphere": {"r²SCAN": "In 24", "LAK": "In 24", "HSE06": "In 24"}, "nuclei,_which_are_any_H_and_the_atoms_with_the_most_spin_or_contact_density": [{"nucleus": "¹¹⁵In of atom 24", "neighbours": "O at 2.07, 2.08, 2.12 and 2.25 Å; nearest metal Ga at 2.96 Å", "from_the_defect_Å": 2.14, "in_the_perfect_film": "O at 2.07, 2.09, 2.12, 2.12 and 2.26 Å; nearest metal Ga at 3.18 Å", "moved_from_there_Å": 0.17, "spin_in_s,_p_and_d": {"r²SCAN": "0.064 0.064 0.010", "LAK": "0.068 0.072 0.008", "HSE06": "0.077 0.067 0.011"}, "isotropic_coupling_MHz": {"r²SCAN": 1931, "LAK": 1925, "HSE06": 2112}, "principal_values_MHz": {"r²SCAN": [1860, 1864, 2070], "LAK": [1847, 1851, 2076], "HSE06": [2034, 2037, 2264]}}, {"nucleus": "⁶⁹Ga of atom 52", "neighbours": "O at 1.79, 1.80 and 1.82 Å; nearest metal In at 2.96 Å", "from_the_defect_Å": 1.85, "in_the_perfect_film": "O at 1.80, 1.82, 1.84 and 1.90 Å; nearest metal In at 3.05 Å", "moved_from_there_Å": 0.16, "spin_in_s,_p_and_d": {"r²SCAN": "0.015 0.045 0.017", "LAK": "0.015 0.045 0.017", "HSE06": "0.016 0.048 0.018"}, "isotropic_coupling_MHz": {"r²SCAN": 274, "LAK": 257, "HSE06": 279}, "principal_values_MHz": {"r²SCAN": [235, 238, 348], "LAK": [214, 217, 340], "HSE06": [239, 242, 356]}}, {"nucleus": "¹⁷O of atom 90", "neighbours_(and_how_many_O_each_metal_has)": "Ga at 1.80 Å (3 O), Ga at 2.01 Å (5 O), In at 2.11 Å (6 O)", "from_the_defect_Å": 2.75, "in_the_perfect_film": "Ga at 1.82 Å (4 O), Ga at 2.00 Å (5 O), In at 2.11 Å (6 O)", "moved_from_there_Å": 0.15, "spin_in_s,_p_and_d": {"r²SCAN": "0.003 0.066 0.000", "LAK": "0.004 0.068 0.000", "HSE06": "0.004 0.065 0.000"}, "isotropic_coupling_MHz": {"r²SCAN": -28.0, "LAK": -31.8, "HSE06": -27.5}, "principal_values_MHz": {"r²SCAN": [-14.7, -14.9, -54.5], "LAK": [-18.7, -19.0, -57.7], "HSE06": [-14.0, -14.4, -54.1]}}, {"nucleus": "¹⁷O of atom 105", "neighbours_(and_how_many_O_each_metal_has)": "In at 2.09 Å (6 O), In at 2.12 Å (4 O), In at 2.16 Å (5 O)", "from_the_defect_Å": 3.0, "in_the_perfect_film": "In at 2.09 Å (6 O), In at 2.10 Å (5 O), In at 2.12 Å (5 O)", "moved_from_there_Å": 0.13, "spin_in_s,_p_and_d": {"r²SCAN": "0.005 0.059 0.000", "LAK": "0.005 0.061 0.000", "HSE06": "0.006 0.059 0.000"}, "isotropic_coupling_MHz": {"r²SCAN": -44.9, "LAK": -47.2, "HSE06": -46.5}, "principal_values_MHz": {"r²SCAN": [-33.5, -33.8, -67.4], "LAK": [-36.2, -36.3, -69.2], "HSE06": [-34.8, -35.1, -69.5]}}, {"nucleus": "¹¹⁵In of atom 35", "neighbours": "O at 2.04, 2.12, 2.18, 2.27 and 2.27 Å; nearest metal Ga at 3.03 Å", "from_the_defect_Å": 2.42, "in_the_perfect_film": "O at 2.06, 2.14, 2.15, 2.26, 2.36 and 2.61 Å; nearest metal Ga at 3.06 Å", "moved_from_there_Å": 0.31, "spin_in_s,_p_and_d": {"r²SCAN": "0.003 0.002 0.001", "LAK": "0.002 0.001 0.001", "HSE06": "0.003 0.002 0.001"}, "isotropic_coupling_MHz": {"r²SCAN": 88.1, "LAK": 51.3, "HSE06": 77.1}, "principal_values_MHz": {"r²SCAN": [83.9, 84.9, 95.4], "LAK": [47.3, 48.6, 58.1], "HSE06": [72.7, 73.8, 84.9]}}, {"nucleus": "¹¹⁵In of atom 13", "neighbours": "O at 2.05, 2.05, 2.15, 2.16 and 2.29 Å; nearest metal Zn at 2.98 Å", "from_the_defect_Å": 5.14, "in_the_perfect_film": "O at 2.05, 2.06, 2.16, 2.17 and 2.26 Å; nearest metal Zn at 2.97 Å", "moved_from_there_Å": 0.08, "spin_in_s,_p_and_d": {"r²SCAN": "0.003 0.002 0.000", "LAK": "0.002 0.002 0.000", "HSE06": "0.002 0.002 0.000"}, "isotropic_coupling_MHz": {"r²SCAN": 77.9, "LAK": 62.3, "HSE06": 67.5}, "principal_values_MHz": {"r²SCAN": [75.7, 75.8, 82.4], "LAK": [60.0, 60.0, 66.8], "HSE06": [65.2, 65.3, 72.0]}}], "ESR_pattern's_standard_deviation_mT": {"whole": {"r²SCAN": 199.5, "LAK": 198.5, "HSE06": 217.8}, "without_the_nucleus_that_adds_most": {"r²SCAN": 20.9, "LAK": 17.1, "HSE06": 19.1}}, "run_times": ["r²SCAN single point with spin, and hyperfine couplings, in VASP (170 atoms): 1,892 s on 16 vCPUs (AMD EPYC).", "LAK single point with spin, and hyperfine couplings, in VASP (170 atoms): 2,641 s on 16 vCPUs (AMD EPYC).", "HSE06 single point with spin, and hyperfine couplings, in VASP (170 atoms): 3,910 s on 32 vCPUs (AMD EPYC)."]}